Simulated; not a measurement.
{"fragment": "SiCl2F", "formula": "SiCl2F", "face": "MnP-type RhSi(011)", "about": "Part of a network of reactions for the thermal atomic layer deposition of RhSi on itself. The slab was cut from the crystal at rev-vdW-DF2's lattice (a = 5.570, b = 3.107, c = 6.393 Å), and is 7.0 Å thick, with its lowest 50% of atoms held and Si outermost. In rev-vdW-DF2 it had the lowest surface energy of 38 endings of 9 low-index faces that aren't polar, each in its smallest cell, at chemical potentials midway between those of the film's equilibria with its two neighbouring solids. In rev-vdW-DF2's tests of this slab with Cl, CO and an adatom, a finer k-mesh than the energies' moved an energy of adsorption by up to 0.02 eV (1.2%), and more held layers by 0.05 eV (3.8%), where the percentages are of those energies' mean size. The film is taken to be this form of the crystal, though it may grow in another, or be amorphous.", "method": "Plane-wave PAW DFT. rev-vdW-DF2 made the structures and vibrations, from starts that learned potentials proposed, and r²SCAN+rVV10, optB88-vdW and RPBE are single points on those structures. optB88-vdW is close kin to rev-vdW-DF2, so their agreement shows little, and RPBE has no dispersion, so it binds large fragments too weakly. A star marks what is adsorbed. Each fragment is alone in its cell on a clean face, where a film that grows is crowded and rough. Energies are electronic, with no zero-point energy unless they say so. The slab is Rh48Si48, with its lowest 48 atoms held, in a cell of 1.58 nm² by 22.5 Å, with a dipole correction. Its k-mesh is 2×2 shifted for structures and 2×2 shifted for energies, which are extrapolated from a Gaussian smearing of 0.2 eV. Each energy had a search for lower electronic states. rev-vdW-DF2's also tested for a magnet, and the other methods have spin only where it found one. Free molecules and solids were relaxed in rev-vdW-DF2 too, in cells and meshes of their own, and each method has one cutoff for them and the slab. Atoms count as bonded within 1.22 times the sum of their covalent radii plus 0.1 Å, and hollows of different stacking aren't told apart. Wavenumbers are with the slab held still, so by the reduced mass the stretch of a bond to one of its atoms is too low, by up to about half where that atom is much the lighter.", "search": "The learned potential PET-MAD relaxed 56 starts, which were made by docking it at random sites. It then tried 32 changes to the lowest. Another learned potential relaxed 96 more starts. DFT relaxed 5 of the proposed structures.", "known_errors": ["Against 9 binding energies of H, O and small molecules on Ru, Rh and Ir, derived from measurements, the mean absolute error was 0.33 eV (29% of the mean size) in rev-vdW-DF2, 0.49 (43%) in r²SCAN+rVV10, 0.33 (29%) in optB88-vdW and 0.29 (25%) in RPBE. In rev-vdW-DF2, all of them were too strong. RPBE's error is mostly that of NH₃ and two alkanes, which it binds too weakly or not at all. In rev-vdW-DF2, 7 differences between them of over 0.2 eV (0.61 on average) were 25% off, and 100% had the right sign. So rev-vdW-DF2 missed our pass mark (0.2 eV and 25%, with differences under 50% off and 85% right in sign). Trends between faces are barely tested. No measured case had a halogen, a precursor or a large ligand, or was on Mo or a compound.", "A random 75 early fragments were searched again, about three times as hard and from another seed. In rev-vdW-DF2 that found a state over 0.1 eV lower (3% of a mean formation energy) in 6 of them, by at most 0.8 eV. The larger ones among them had had about 50 to 65 starts on PET-MAD, where later ones have 112."], "first_starts_that_became_something_else_on_PET-MAD": {"SiClF* + Cl*": 4, "SiCl2* + F*": 1}, "formation_energy_eV": {"reaction": "HF(g) + SiH4(g) + 2 HCl(g) → SiCl2F* + 3.5 H2(g)", "rev-vdW-DF2": -4.01, "r²SCAN+rVV10": -4.27, "optB88-vdW": -4.13, "RPBE": -2.77, "range": "1.50 eV, 40% of their mean size (0.26 eV without RPBE)", "signs": "agree"}, "in_rev-vdW-DF2": {"bonded": "Si to 2 Rh", "bonds_to_the_slab_Å": {"Si2–Rh(s)": [2.32, 3.04]}, "own_bonds_Å": {"F1–Si2": 1.62, "Si2–Cl3": 2.1, "Si2–Cl4": 2.1}, "bader_charge_e": -0.02, "bader_charges_e": {"F1": -0.86, "Si2": 2.29, "Cl3": -0.72, "Cl4": -0.73}, "work_function_eV": {"clean": 4.84, "with_it": 5.18}, "d_band_centre_of_the_bonded_atoms_when_clean_eV": -2.06, "largest_move_of_a_slab_atom_Å": 0.22, "wavenumbers_cm-1": "28 47 52 106 119 173 176 245 309 472 483 792", "structure_Å": "F1 0.00 0.00 2.63; Si2 1.17 -0.53 1.64; Cl3 1.51 -2.45 2.42; Cl4 2.80 0.60 2.35; Rh(s) 0.57 -0.26 -0.58; Rh(s) 2.61 -2.19 -0.46"}, "doubts": ["Some of these results are doubtful; see the notes after them."], "notes_on_the_results": {"doubts": ["In DFT 4 of its 5 starts didn't stay whole, and the lowest of those became SiClF* + Cl*, so this minimum may be a high and short-lived one, whose energy is no guide to how strongly the face binds it."]}, "run_times": ["a search for a fragment's poses with the learned potential PET-MAD (100 atoms): 254 s on 16 vCPUs (AMD EPYC).", "relaxations with a learned potential, and not DFT (100 atoms): 13 s on one shared H100.", "rev-vdW-DF2 relaxation of a slab, 6 runs (96 to 100 atoms): 34 to 197 s each on 16 vCPUs (AMD EPYC).", "rev-vdW-DF2 single point on a slab, with a search for lower electronic states, 3 runs (96 to 100 atoms): 20 to 224 s each on 16 vCPUs (AMD EPYC).", "r²SCAN+rVV10 single point on a slab, with a search for lower electronic states, 2 runs (96 to 100 atoms): 98 to 131 s each on 16 vCPUs (AMD EPYC).", "optB88-vdW single point on a slab, with a search for lower electronic states, 2 runs (96 to 100 atoms): 29 to 34 s each on 16 vCPUs (AMD EPYC).", "RPBE single point on a slab, with a search for lower electronic states, 2 runs (96 to 100 atoms): 19 to 23 s each on 16 vCPUs (AMD EPYC).", "rev-vdW-DF2 force constants of an adsorbate by finite differences in the DFT code (100 atoms): 392 s on 16 vCPUs (AMD EPYC)."]}